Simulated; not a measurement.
{"formula": "Sr2O(SO4)", "space_group": "C2/m", "property": "elastic stiffness", "method": {"name": "r²SCAN, from the stresses under strains of about 1% with the atoms relaxed, at 0 K", "program": "dft", "known_error": "In our tests of r²SCAN on semiconductors and insulators without moments, the bulk modulus was typically 6% from the measured one (167 crystals), and the shear modulus 4%, mostly too high (57)."}, "notes": ["The constants are the independent ones, in Voigt's notation, with x along a and y in the plane of a and b.", "The remaining notes are on the crystal's structure and ground state.", "The gap in r²SCAN is typically 20 to 30% too narrow, by our tests."], "structure": {"cell": {"a": 13.262, "b": 5.665, "c": 7.158, "beta": 113.62}, "sites": [["Sr", "4i", 0.0098, 0, 0.2553], ["Sr", "4i", 0.3497, 0, 0.8869], ["S", "4i", 0.3257, 0, 0.3553], ["O", "4g", 0, 0.2486, 0], ["O", "4i", 0.2126, 0, 0.3468], ["O", "4i", 0.4055, 0, 0.5693], ["O", "8j", 0.1593, 0.2858, 0.7534]], "relaxed_in": "r²SCAN", "starting_structure": "a calculated one from the Open Quantum Materials Database"}, "values": {"bulk_modulus_GPa": null, "shear_modulus_GPa": null, "young_modulus_GPa": null, "poisson_ratio": null, "elastically_stable": false, "elastic_constants_GPa": {"C11": 82.4, "C12": 39.0, "C13": 21.9, "C22": 86.0, "C23": 14.6, "C33": 68.1, "C44": -25.8, "C55": 24.8, "C66": 16.9, "C15": 7.7, "C25": -1.3, "C35": -9.2, "C46": -11.1}, "density_g_per_cm3": 3.87}, "ground_state": {"method": "r²SCAN", "program": "dft", "energy_above_hull_meV_per_atom": 78, "magnetic_order": "none"}, "notes_on_the_results": {"notes": ["The crystal is mechanically unstable, and has no moduli: a strain in the proportions ε₄ = 1, ε₆ = 0.2 lowers its energy."]}, "run_times": {"this_property": ["r²SCAN relaxation in a fixed cell for the elastic constants, 9 runs (16 atoms, 100 k-points): from 10 s (3 steps) to 33 s (8 steps) on 16 vCPUs (AMD EPYC), summing to 3.0 min."]}}